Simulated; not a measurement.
{"formula": "Pr2Te4O11", "space_group": "C2/c", "property": "the band gap in the modified Becke–Johnson potential, a semilocal stand-in for a hybrid", "method": {"name": "the mBJ potential, starting from the crystal as relaxed in r²SCAN", "program": "VASP 6.6.1", "run_in": "mBJ", "in_general": "Tran and Blaha's potential (2009) is made for gaps. It is self-consistent on the ground state's structure and magnetic order, without spin–orbit coupling. In our tests against measured gaps, it erred by 0.2 eV without bias for 29 common s–p semiconductors, where r²SCAN was 0.55 too low. mBJ averaged 0.7 too low for wide-gap insulators, 0.4 for empty d shells and 1.3 for copper(I). Open d shells can be far off. VASP gives the potential and its levels, and our own scripts find the band edges.", "caveats": ["The authors of mBJ fitted its two parameters to the measured band gaps of 23 solids, and this crystal may have been among them.", "Our PAW files hold the 4f electrons of Pr in the core, as those of a trivalent ion, so its 4f moments and levels are left out unless a method treats that shell by name."]}, "values": {"band_gap_in_mBJ_in_eV": 4.39, "excess_of_the_least_direct_gap_over_the_band_gap_in_mBJ_in_eV": 0.14}, "structure": {"cell": {"a": 12.756, "b": 5.283, "c": 16.475, "beta": 105.44}, "sites": [["Pr", "8f", 0.1178, 0.2449, 0.0375], ["Te", "8f", 0.1184, 0.2261, 0.7011], ["Te", "8f", 0.1319, 0.2205, 0.3727], ["O", "4e", 0, 0.6522, 0.25], ["O", "8f", 0.0255, 0.0953, 0.6008], ["O", "8f", 0.0734, 0.3765, 0.4531], ["O", "8f", 0.1456, 0.45, 0.1716], ["O", "8f", 0.2073, 0.0389, 0.9421], ["O", "8f", 0.2515, 0.4312, 0.3727]], "relaxed_in": "r²SCAN", "starting_structure": "a measured one from the Crystallography Open Database"}, "notes_on_the_results": {"notes": ["Band gap in mBJ, by VASP, on the structure that r²SCAN gave: 4.39 eV, indirect, from Γ to a point near k = (0, 0.4, 0). The least direct gap is 4.54 eV, at a point near k = (1, 0.34, 0). Here k is in the reciprocal axes of the conventional cell.", "The potential's strength c, which follows from the cell's mean of |∇ρ|/ρ, is 1.38. Becke and Johnson's own potential has c = 1.", "Band gap in r²SCAN itself, by our DFT code in the ground state: 3.84 eV, indirect, from Γ to a point near k = (0, 0.57, 0)."]}, "run_times": {"this_calculation": ["VASP, mBJ ground state and band-edge search (34 atoms, 25 k-points): 20 min on 16 vCPUs (AMD EPYC)."]}}